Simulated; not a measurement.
{"formula": "TiRu3Ga2", "space_group": "P4/mmm", "property": "relaxed structure and formation energy", "method": {"name": "r²SCAN", "program": "dft", "known_error": "On alloys and other crystals with few anions or none in our tests, it missed measured formation enthalpies by 0.05 eV per atom and volumes by 1.5% on average. Its competing phases and elements may have used any of our builds. Put on one zero, their energies agreed within 0.13 meV per atom in nine of ten, but about one magnetic run in fifty ended in another state."}, "notes": ["A learned potential took the relaxation's first steps, and DFT finished it. No distortion of lower symmetry was looked for, except any that an order of spins or orbitals brings, so the crystal may be unstable against one.", "The hull is built from a list of measured and predicted phases of these elements, in the same method. Most of those were relaxed by a learned potential and then loosely by DFT, which in a few left the potential's cell as it was.", "In our tests the cohesive energies of 22 transition metals missed by 0.4 eV per atom on average, and a compound carries its elements' errors in proportion.", "The states at the Fermi level are averaged over about 0.1 eV.", "A label such as Ru1 counts that element's sites, in the structure's order.", "The formation energy is relative to ω-Ti (lower in r²SCAN than its usual form), hcp Ru and α-Ga.", "Our list of phases has no other structure of this formula, so none was compared."], "structure": {"cell": {"a": 3.043, "c": 8.937}, "sites": [["Ti", "1a", 0, 0, 0], ["Ru", "1d", 0.5, 0.5, 0.5], ["Ru", "2h", 0.5, 0.5, 0.169], ["Ga", "2g", 0, 0, 0.3351]], "relaxed_in": "r²SCAN", "before_relaxation": {"source": "a calculated one from the Alexandria database", "space_group": "P4/mmm", "cell": {"a": 3.071, "c": 9.005}, "sites": [["Ti", "1a", 0, 0, 0], ["Ru", "1d", 0.5, 0.5, 0.5], ["Ru", "2h", 0.5, 0.5, 0.1685], ["Ga", "2g", 0, 0, 0.3343]]}}, "values": {"formation_energy_eV_per_atom": -0.552, "energy_above_hull_meV_per_atom": 34, "cohesive_energy_eV_per_atom": 5.43, "band_gap_eV": 0.0, "states_at_fermi_level_per_eV_per_atom": 0.65, "unenhanced_sommerfeld_coefficient_mJ_per_K2_per_mol_of_atoms": 1.53, "density_g_per_cm3": 9.85, "volume_Å3_per_atom": 13.79, "magnetic_order": "none", "dimensions_of_bonding": 3, "is_polar": false, "nearest_neighbours_Å": {"Ru–Ga": 2.61, "Ti–Ru": 2.63}, "neighbours": {"Ti": "8 Ru at 2.63 Å, 2 Ga at 2.99 Å and 4 Ti at 3.04 Å", "Ru1": "8 Ga at 2.61 Å and 6 Ru (2 at 2.96 and 4 at 3.04 Å)", "Ru2": "4 Ga at 2.61 Å, 4 Ti at 2.63 Å and 6 Ru (1 at 2.96, 1 at 3.02 and 4 at 3.04 Å)", "Ga": "8 Ru at 2.61 Å, 5 Ga (1 at 2.95 and 4 at 3.04 Å) and 1 Ti at 2.99 Å"}, "lowest_mixture_of_other_formulas": [{"formula": "TiRu4Ga3", "space_group": "I4/mmm", "share_of_atoms": 0.667, "formation_energy_eV_per_atom": -0.538, "structure_is_from": "Alexandria"}, {"formula": "Ru2TiGa", "space_group": "Fm-3m", "share_of_atoms": 0.333, "formation_energy_eV_per_atom": -0.682, "structure_is_from": "the Materials Project"}], "energy_above_that_mixture_meV_per_atom": 34}, "notes_on_the_results": {"notes": ["No lower state came from starting with parallel or opposed spins."]}, "run_times": {"relaxation_and_ground_state": ["The learned potential PET-MAD, first guess at the structure, which DFT may not use (6 atoms): 11 s on 4 vCPUs (AMD EPYC).", "r²SCAN single point, 12 runs: from 6 s (6 atoms, 400 k-points, light settings) to 23 s (12 atoms, 196 k-points, spin-polarised, light settings) on 4 vCPUs (AMD EPYC), summing to 2.4 min.", "r²SCAN relaxation (6 atoms, 432 k-points, 5 steps): 15 s on 4 vCPUs (AMD EPYC).", "r²SCAN relaxation (6 atoms, 1,024 k-points, 5 steps): 10 s on 16 vCPUs (AMD EPYC).", "r²SCAN single point with band energies (6 atoms, 486 k-points, bands at 247 k-points): 15 s on 4 vCPUs (AMD EPYC).", "Together these used 15 vCPU-minutes."]}}